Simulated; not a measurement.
{"property": "adsorption energy", "adsorbate": "HCHO", "adsorbate_name": "formaldehyde", "adsorbate_formula": "CH2O", "surface": "bare Cu(111)", "series": ["Adsorption of aldehydes and ketones on bare Cu(111), changing the groups on the carbonyl", "Adsorption of HCHO on the close-packed faces of bare metals, changing the metal", "Adsorption of HCHO on the metals, nitrides and oxides that meet in selective deposition, changing the surface"], "definition": "The energy of the slab with one adsorbate, less those of the relaxed clean slab and the free adsorbate, so that a negative one means binding. It has no zero-point, thermal or spin–orbit term.", "method": "Plane-wave PAW DFT, with a dipole correction and Gaussian smearing of 0.2 eV, extrapolated to none. r²SCAN+rVV10 relaxed the slabs at a cutoff of 570 eV with a shifted 2×2 mesh, and their energies are single points with a shifted 4×4 mesh. rev-vdW-DF2, vdW-DF2 and RPBE each relaxed the lowest structure and its references again, with no search of its own (so a looser form may be lower in it) and with the slab scaled to its own lattice, at 510 eV (570 for vdW-DF2). The free adsorbate is in a box, at Γ with 0.01 eV of smearing. The DFT code's cutoffs are the middle of a smooth edge, and its single points have its search for lower electronic states. The slab's runs have no spin.", "slab": "The slab was cut from the bulk crystal, with 4 atomic layers. The lowest 2 are held at the bulk's places. Its cell has 64 Cu, and one adsorbate on one side, which is 1.14 per nm².", "search": "The learned potential PET-MAD with D3 and another learned potential proposed poses from 208 starts and 48 further moves. DFT took a few steps in 10 trials, and went on to relax 4. The search was for the whole molecule, and didn't look for its reactions, whose products may lie much lower. Starts were put in contact, so a barrier may lie between the gas and a structure here.", "known_errors": "Against 16 measured energies of NH₃ and small organic molecules on Cu, Ag, Au and Pt, r²SCAN+rVV10 failed our check. It missed them by 0.22 eV on average (31% of their mean), always binding too strongly, and changes between like cases by 0.22 eV (42%). The other methods' errors in the energies were 11% in rev-vdW-DF2, 34% in vdW-DF2 and 55% in RPBE (4 cases). Against the RPA on its own structures, on Cu, Ru, Mo and TiN, r²SCAN+rVV10 bound molecules more strongly by 0.42 eV on average (44%, in 38 cases), and atoms and radicals by 0.45 eV (12%, in 17). rev-vdW-DF2 did so by 21% and 13%. In 70 random cases, two searches that were at least as thorough as this one differed by over 0.05 eV in five (by up to 1.2 eV, or about 50%), and in a sixth only one of them found a minimum with the molecule whole. So a lower structure is missed in a few per cent or more. In 25 cases, 1.3 to 2 times the area moved the energy by 0.02 eV on average (1%), and 0.19 at most. On ten metallic faces two more held layers moved CO's and O's energies by 0.06 eV on average (2%), and by 0.13 at most.", "adsorption_energy_eV": {"r²SCAN+rVV10": -0.55, "rev-vdW-DF2": -0.3, "vdW-DF2": -0.23, "RPBE": 0.32}, "agreement": "The functionals disagree on the sign, which is negative only in r²SCAN+rVV10, rev-vdW-DF2 and vdW-DF2. They span 0.87 eV, or 158% of r²SCAN+rVV10's value.", "in_r²SCAN+rVV10": {"geometry": {"about": "A bond here is a distance within 0.4 Å of the sum of two covalent radii, or 0.3 Å with H.", "binding": "Its C is bonded to 1 Cu of the surface; its O is bonded to 2 Cu of the surface.", "bonds_to_the_surface": {"adsorbate C (which had bonds to 2 H and 1 O) to surface Cu": {"ang": [2.04], "bond_index_ICOBI": [0.37]}, "adsorbate O (which had bonds to 1 C) to surface Cu": {"ang": [2.05, 2.06], "bond_index_ICOBI": [0.16, 0.16]}}, "height_of_its_lowest_O_over_the_outermost_Cu_ang": 1.6, "its_most_changed_bonds_free_and_adsorbed_ang": {"C–O": [[1.198, 1.337]], "C–H": [[1.109, 1.091], [1.109, 1.092]]}, "angles_free_and_adsorbed_deg": {"at its bonded C": [[116.0, 122.0, 122.0], [115.4, 116.0, 116.1]]}, "largest_move_in_the_slab_but_for_H_ang": {"Cu": 0.11}, "shortest_distance_to_its_periodic_images_ang": 8.22}, "parts_of_the_energy_eV": {"straining_the_slab": 0.1, "straining_the_adsorbate": 0.99, "joining_the_two_in_those_shapes": -1.64}, "rVV10's_term_within_the_whole_eV": -0.22, "bader_charges_e": {"net_on_the_adsorbate's_atoms": -0.51, "at_its_closest_bonds_before_and_after": {"adsorbate C (which had bonds to 2 H and 1 O)": [1.1, 0.52], "adsorbate O (which had bonds to 1 C)": [-1.14, -1.12], "surface Cu": [-0.03, 0.09]}}, "dipole_of_the_free_adsorbate_debye": 2.3, "work_function_clean_and_covered_eV": [4.93, 4.61], "d_band_centre_of_the_clean_site_from_the_fermi_level_eV": {"Cu": -2.6}, "vibrations": {"about": "Harmonic and unscaled. The slab is fixed but for atoms bonded to the adsorbate (unless 6.5 or more times as heavy as their partner), so some modes are partly the slab's. The zero-point change is with all of it fixed. The adsorbed list has only modes with over 12% of their kinetic energy on the adsorbate. Modes against the surface are rough, and those under 100 cm⁻¹ aren't listed.", "free_per_cm": [2906, 2856, 1813, 1530, 1265, 1194], "adsorbed_per_cm": [3102, 3008, 1484, 1182, 1171, 840, 587, 389, 298, 240, 178, 170, 139], "change_of_zero_point_energy_on_adsorption_eV": 0.05}, "other_relaxed_structures": [{"binding": "Its O is bonded to 1 Cu of the surface.", "closest_bonds": ["adsorbate O (which had bonds to 1 C) to surface Cu, 2.15 Å"], "energy_from_the_same_zero_eV": -0.41}, {"binding": "Its O is bonded to 1 Cu of the surface; its C is bonded to 2 Cu of the surface.", "closest_bonds": ["adsorbate O (which had bonds to 1 C) to surface Cu, 1.97 Å", "adsorbate C (which had bonds to 2 H and 1 O) to surface Cu, 2.40 Å"], "energy_from_the_same_zero_eV": -0.4}], "structure": {"about": "In Å, from the slab's nearest atom, with z along the outward normal.", "cell_ang": [[10.07, 0.0, 0.0], [-5.035, 8.721, 0.0], [0.0, 0.0, 23.0]], "adsorbate": ["C 0.00 0.61 1.94", "O 0.00 1.89 1.56", "H -0.92 0.25 2.40", "H 0.93 0.25 2.40"], "nearest_atoms_of_the_slab": ["Cu 0.00 0.00 0.00", "Cu 1.29 2.32 0.02", "Cu -1.30 2.31 0.02", "Cu 2.54 0.08 -0.08", "Cu -2.55 0.08 -0.08", "Cu 0.00 4.51 -0.08", "Cu 1.26 -2.10 -0.05", "Cu -1.27 -2.10 -0.05", "Cu 0.00 2.99 -2.05", "Cu 2.53 4.48 -0.06"]}}, "as_the_other_functionals_relaxed_it": {"rev-vdW-DF2": {"lattice_longer_by_percent": 1.3, "bond_from_its_C_to_Cu_ang": 2.08}, "vdW-DF2": {"lattice_longer_by_percent": 5.4, "binding": "Its O is near enough to the surface's Cu for a long or partial bond.", "distance_from_its_O_to_Cu_ang": 2.55}, "RPBE": {"lattice_longer_by_percent": 3.2, "bond_from_its_C_to_Cu_ang": 2.15}}, "orbital_levels_from_the_vacuum_eV": {"about": "An empty level within 1.2 eV of the vacuum is left out.", "r²SCAN+rVV10": {"free_adsorbate": {"highest_filled": -6.51, "lowest_empty": -2.29}}}, "runs_below": "They are those on the slab with its adsorbate, and any that ran out of memory. The references' had like inputs, and are left out with their warnings. The first steps were stopped after six on purpose, which the DFT code can call a failure.", "run_times": ["relaxations with a learned potential, and not DFT (68 atoms): 20 s on one shared H100.", "search for poses with the learned potential PET-MAD-S 1.6.0 and D3 (68 atoms): 635 s on 16 vCPUs (Intel Xeon).", "r²SCAN+rVV10 first steps from several poses in the DFT code, 3 runs (68 atoms): 266 to 642 s each on 8 vCPUs (AMD EPYC).", "r²SCAN+rVV10 relaxation, 2 runs (68 atoms): 91 to 103 s each on 8 vCPUs (AMD EPYC).", "r²SCAN+rVV10 forces at displaced structures, for vibrations, in the DFT code (68 atoms): 2,180 s on 8 vCPUs (AMD EPYC).", "r²SCAN+rVV10 single point, 4 runs (68 atoms): 407 to 870 s each on 8 vCPUs (AMD EPYC).", "rev-vdW-DF2 relaxation (68 atoms): 168 s on 8 vCPUs (AMD EPYC).", "rev-vdW-DF2 single point (68 atoms): 148 s on 8 vCPUs (AMD EPYC).", "vdW-DF2 relaxation (68 atoms): 1,138 s on 8 vCPUs (AMD EPYC).", "vdW-DF2 single point (68 atoms): 113 s on 16 vCPUs (AMD EPYC).", "RPBE relaxation (68 atoms): 128 s on 8 vCPUs (AMD EPYC).", "RPBE single point (68 atoms): 68 s on 16 vCPUs (AMD EPYC)."]}